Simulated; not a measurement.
{"formula": "BaCaAu3", "space_group": "Cmcm", "property": "relaxed structure and formation energy", "method": {"name": "r²SCAN", "program": "our DFT code", "known_error": "On alloys and other crystals with few anions or none in our tests, it missed measured formation enthalpies by 0.05 eV per atom and volumes by 1.5% on average. Its competing phases and elements may have used any of our builds. Put on one zero, their energies agreed within 0.13 meV per atom in nine of ten, but about one magnetic run in fifty ended in another state."}, "notes": ["A learned potential took the relaxation's first steps, and DFT finished it. No distortion of lower symmetry was looked for, except any that an order of spins or orbitals brings, so the crystal may be unstable against one.", "The values with spin–orbit coupling rest on a further run, with no atom moved. All the others leave it out. In our tests on six compounds, our DFT code and VASP differed by 0.01 eV per atom on average in the coupling's effect on the formation energy.", "The hull is built from a list of measured and predicted phases of these elements, in the same method. Most of those were relaxed by a learned potential and then loosely by DFT, which in a few left the potential's cell as it was.", "In our tests the cohesive energies of 22 transition metals missed by 0.4 eV per atom on average, and a compound carries its elements' errors in proportion.", "The states at the Fermi level are averaged over about 0.1 eV.", "A label such as Au1 counts that element's sites, in the structure's order.", "The formation energy is relative to bcc Ba, fcc Ca and fcc Au.", "Our list of phases has no other structure of this formula, so none was compared."], "values": {"formation_energy_eV_per_atom": -0.82, "energy_above_hull_meV_per_atom": 11, "cohesive_energy_eV_per_atom": 3.7, "band_gap_eV": 0.0, "states_at_fermi_level_per_eV_per_atom": 0.41, "unenhanced_sommerfeld_coefficient_mJ_per_K2_per_mol_of_atoms": 0.98, "density_g_per_cm3": 9.4, "volume_Å3_per_atom": 27.14, "magnetic_order": "none", "formation_energy_with_spin_orbit_eV_per_atom": -0.809, "band_gap_with_spin_orbit_eV": 0.0, "states_at_fermi_level_with_spin_orbit_per_eV_per_atom": 0.44, "dimensions_of_bonding": 3, "is_polar": false, "nearest_neighbours_Å": {"Au–Au": 2.8, "Ca–Au": 3.03, "Ba–Au": 3.39}, "neighbours": {"Ba": "12 Au at 3.39 to 3.75 Å", "Ca": "7 Au (1 at 3.03, 2 at 3.06 and 4 at 3.16 Å)", "Au1": "3 Au (1 at 2.83 and 2 at 2.86 Å), 2 Ca at 3.06 Å and 4 Ba at 3.44 Å", "Au2": "3 Au (2 at 2.80 and 1 at 2.83 Å) and 6 Ba (4 at 3.39 and 2 at 3.57 Å)", "Au3": "2 Au at 2.86 Å, 5 Ca (1 at 3.03 and 4 at 3.16 Å) and 2 Ba at 3.75 Å"}, "shortest_distances_of_other_pairs_Å": {"Ca–Ca": 3.95}, "lowest_mixture_of_other_formulas": [{"formula": "BaAu2", "space_group": "P6/mmm", "share_of_atoms": 0.6, "formation_energy_eV_per_atom": -0.816, "structure_is_from": "the Materials Project"}, {"formula": "CaAu", "space_group": "P2_1/m", "share_of_atoms": 0.4, "formation_energy_eV_per_atom": -0.853, "structure_is_by_analogy": true}], "energy_above_that_mixture_meV_per_atom": 11}, "structure": {"cell": {"a": 4.114, "b": 28.327, "c": 4.659}, "sites": [["Ba", "4c", 0, 0.0754, 0.25], ["Ca", "4c", 0, 0.793, 0.25], ["Au", "4c", 0, 0.3727, 0.25], ["Au", "4c", 0, 0.4725, 0.25], ["Au", "4c", 0, 0.6859, 0.25]], "relaxed_in": "r²SCAN", "before_relaxation": {"source": "a calculated one from the Alexandria database", "space_group": "Cmcm", "cell": {"a": 4.138, "b": 28.798, "c": 4.684}, "sites": [["Ba", "4c", 0, 0.0752, 0.25], ["Ca", "4c", 0, 0.793, 0.25], ["Au", "4c", 0, 0.3727, 0.25], ["Au", "4c", 0, 0.4725, 0.25], ["Au", "4c", 0, 0.6872, 0.25]]}}, "notes_on_the_results": {"notes": ["The relaxed crystal is itself among the listed phases, one from Alexandria.", "No lower state came from starting with parallel spins."]}, "run_times": {"relaxation_and_ground_state": ["The learned potential PET-MAD, first guess at the structure, which DFT may not use (10 atoms): 8 s on 4 vCPUs (AMD EPYC).", "Our DFT code, r²SCAN single point, 4 runs (10 atoms): from 12 s (120 k-points, light settings) to 24 s (120 k-points, spin-polarised, light settings) on 4 vCPUs (AMD EPYC), summing to 77 s.", "Our DFT code, r²SCAN single point (10 atoms, 432 k-points): 11 s on 16 vCPUs (AMD EPYC).", "Our DFT code, r²SCAN relaxation, 2 runs (10 atoms): 16 s (160 k-points, 5 steps) and 17 s (432 k-points, 4 steps) on 16 vCPUs (AMD EPYC).", "Our DFT code, r²SCAN single point with band energies (10 atoms, 200 k-points, bands at 177 k-points): 29 s on 16 vCPUs (AMD EPYC).", "Our DFT code, r²SCAN single point with density of states (10 atoms, 100 k-points, 800-point k-mesh for the density of states): 16 s on 16 vCPUs (AMD EPYC).", "Our DFT code, r²SCAN+SOC single point with density of states (10 atoms, 100 k-points, 800-point k-mesh for the density of states): 48 s on 16 vCPUs (AMD EPYC).", "Together these used 42 vCPU-minutes."]}}